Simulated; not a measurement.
{"formula": "Sb2(SO4)3", "space_group": "P2_1/c", "property": "electric field gradients and quadrupole couplings", "method": {"name": "r²SCAN", "program": "dft", "known_error": "In our tests on 74 crystals, 83 quadrupole couplings of various elements lay typically 10% from the measured ones, and within 25% four times in five, though small ones can be far off."}, "notes": ["The gradients are for atoms at rest. Vzz is the tensor's principal value of largest size. A coupling is the size of eQVzz/h, for the isotope's tabulated quadrupole moment Q (Stone, IAEA, INDC(NDS)-0833, 2021). A site's number counts its element's sites in the structure's order.", "Spin–orbit coupling is left out, which can move the gradients at and beside Sb. In our tests it moved some heavy elements' by next to nothing, and Bi's in Bi₂Se₃ by over half.", "The remaining notes are on the crystal's structure and ground state.", "A crystal with this formula and space group has been made, but this one began from another, predicted structure, and needn't have the same arrangement of atoms.", "The gap in r²SCAN is typically 20 to 30% too narrow, by our tests.", "With spin–orbit coupling a gap in r²SCAN is usually too narrow, so it needn't be nearer the real one than the gap without."], "caution": "Some of these results are doubtful; see the notes after them.", "values": {"sites": {"Sb1": {"Vzz_1e21_V_per_m2": -24.4, "asymmetry": 0.05, "Vzz_axis": "at 28° to its shortest bond (to O)", "isotope": "121Sb", "quadrupole_coupling_size_MHz": 320, "highest_NQR_line_MHz": 96.0}, "Sb2": {"Vzz_1e21_V_per_m2": -26.6, "asymmetry": 0.12, "Vzz_axis": "at 35° to its shortest bond (to O)", "isotope": "121Sb", "quadrupole_coupling_size_MHz": 350, "highest_NQR_line_MHz": 105}, "S1": {"Vzz_1e21_V_per_m2": 3.19, "asymmetry": 0.89, "isotope": "33S", "quadrupole_coupling_size_MHz": 5.35, "highest_NQR_line_MHz": 3.0}, "S2": {"Vzz_1e21_V_per_m2": 3.63, "asymmetry": 0.94, "isotope": "33S", "quadrupole_coupling_size_MHz": 6.09, "highest_NQR_line_MHz": 3.46}, "S3": {"Vzz_1e21_V_per_m2": -3.13, "asymmetry": 0.58, "isotope": "33S", "quadrupole_coupling_size_MHz": 5.25, "highest_NQR_line_MHz": 2.77}, "O1": {"Vzz_1e21_V_per_m2": 13.6, "asymmetry": 0.04, "isotope": "17O", "quadrupole_coupling_size_MHz": 8.42, "highest_NQR_line_MHz": 2.52}, "O2": {"Vzz_1e21_V_per_m2": 14.5, "asymmetry": 0.14, "isotope": "17O", "quadrupole_coupling_size_MHz": 9.0, "highest_NQR_line_MHz": 2.69}, "O3": {"Vzz_1e21_V_per_m2": 13.6, "asymmetry": 0.23, "isotope": "17O", "quadrupole_coupling_size_MHz": 8.41, "highest_NQR_line_MHz": 2.5}, "O4": {"Vzz_1e21_V_per_m2": 15.7, "asymmetry": 0.41, "isotope": "17O", "quadrupole_coupling_size_MHz": 9.69, "highest_NQR_line_MHz": 2.82}, "O5": {"Vzz_1e21_V_per_m2": 15.2, "asymmetry": 0.44, "isotope": "17O", "quadrupole_coupling_size_MHz": 9.41, "highest_NQR_line_MHz": 2.73}, "O6": {"Vzz_1e21_V_per_m2": 14.0, "asymmetry": 0.33, "isotope": "17O", "quadrupole_coupling_size_MHz": 8.69, "highest_NQR_line_MHz": 2.55}, "O7": {"Vzz_1e21_V_per_m2": 14.1, "asymmetry": 0.44, "isotope": "17O", "quadrupole_coupling_size_MHz": 8.72, "highest_NQR_line_MHz": 2.53}, "O8": {"Vzz_1e21_V_per_m2": 13.6, "asymmetry": 0.1, "isotope": "17O", "quadrupole_coupling_size_MHz": 8.42, "highest_NQR_line_MHz": 2.52}, "O9": {"Vzz_1e21_V_per_m2": 13.7, "asymmetry": 0.06, "isotope": "17O", "quadrupole_coupling_size_MHz": 8.45, "highest_NQR_line_MHz": 2.53}, "O10": {"Vzz_1e21_V_per_m2": 15.1, "asymmetry": 0.26, "isotope": "17O", "quadrupole_coupling_size_MHz": 9.35, "highest_NQR_line_MHz": 2.77}, "O11": {"Vzz_1e21_V_per_m2": 15.9, "asymmetry": 0.28, "isotope": "17O", "quadrupole_coupling_size_MHz": 9.83, "highest_NQR_line_MHz": 2.91}, "O12": {"Vzz_1e21_V_per_m2": 12.6, "asymmetry": 0.08, "isotope": "17O", "quadrupole_coupling_size_MHz": 7.79, "highest_NQR_line_MHz": 2.33}}}, "structure": {"cell": {"a": 8.447, "b": 9.516, "c": 14.452, "beta": 119.21}, "sites": [["Sb", "4e", 0.1568, 0.0122, 0.392], ["Sb", "4e", 0.3253, 0.5436, 0.5998], ["S", "4e", 0.0027, 0.1332, 0.1285], ["S", "4e", 0.2423, 0.5685, 0.1298], ["S", "4e", 0.3973, 0.2223, 0.9698], ["O", "4e", 0.0029, 0.7245, 0.8379], ["O", "4e", 0.0941, 0.0368, 0.2205], ["O", "4e", 0.0932, 0.1221, 0.0635], ["O", "4e", 0.1086, 0.5682, 0.1727], ["O", "4e", 0.1908, 0.5772, 0.438], ["O", "4e", 0.1843, 0.0488, 0.5502], ["O", "4e", 0.2011, 0.2366, 0.4051], ["O", "4e", 0.2262, 0.7013, 0.0757], ["O", "4e", 0.4209, 0.5432, 0.2182], ["O", "4e", 0.4381, 0.131, 0.9006], ["O", "4e", 0.422, 0.1382, 0.0636], ["O", "4e", 0.4919, 0.6533, 0.9938]], "relaxed_in": "r²SCAN", "starting_structure": "a calculated one from the Alexandria database"}, "ground_state": {"method": "r²SCAN", "program": "dft", "energy_above_hull_meV_per_atom": 6, "magnetic_order": "none"}, "notes_on_the_results": {"notes": ["By Löwdin's projections, Sb1's p orbital along the axis of Vzz holds 0.61 electrons, and the two across it 0.45 each on average; Sb2's p orbital along the axis of Vzz holds 0.63 electrons, and the two across it 0.45 each on average. These counts move charge from anions to cations, so they compare only between sites with like neighbours, and to about 0.03 electron. In our tests an imbalance of under 0.2 electron followed the gradient poorly.", "Where the asymmetry is near 1, Vzz's sign and axis say little.", "The remaining notes are on the crystal's structure and ground state.", "The crystal lies 6 meV per atom above another structure of this formula, one from OQMD in space group P2_1/c too but with its atoms arranged differently.", "The ground state's band edges weren't searched for again with spin–orbit coupling, so its gap with that may be too wide."]}, "run_times": {"this_property": ["r²SCAN single point with electric field gradients (68 atoms, 40 k-points): 58 s on 16 vCPUs (Intel Xeon).", "r²SCAN single point (68 atoms, 40 k-points): 1.9 min on 16 vCPUs (Intel Xeon).", "Together these used 46 vCPU-minutes."]}}